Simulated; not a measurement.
{"formula": "NaZn3(H2AsO4)(AsO4)2", "space_group": "C2/c", "property": "effective masses", "method": {"name": "r²SCAN without spin–orbit coupling or phonons, as the bare bands' conductivity masses, averaged over each edge's carriers at 300 K", "program": "The DFT code and BoltzTraP2 26.3.1", "known_error": "In our tests against HSE06 with spin–orbit coupling, r²SCAN's mean masses were 8% off for the electrons of 12 semiconductors and 13% off for the holes of nine, which were mostly too light."}, "notes": ["A carrier's mass is the harmonic mean over directions.", "The distance to the next band is the least at one k-point, among the states within 0.1 eV of the edge.", "Coordinates of k are in the reciprocal axes of the conventional cell.", "The remaining notes are on the crystal's structure and ground state.", "The gap in r²SCAN is typically 20 to 30% too narrow, by our tests."], "structure": {"cell": {"a": 12.019, "b": 12.341, "c": 6.763, "beta": 112.65}, "sites": [["Na", "4e", 0, 0.0137, 0.25], ["Zn", "4e", 0, 0.2877, 0.25], ["Zn", "8f", 0.2028, 0.1589, 0.1159], ["H", "8f", 0.1101, 0.482, 0.7952], ["As", "4e", 0, 0.6896, 0.25], ["As", "8f", 0.2219, 0.1157, 0.6151], ["O", "8f", 0.0334, 0.2381, 0.9752], ["O", "8f", 0.1157, 0.3967, 0.7675], ["O", "8f", 0.1299, 0.4086, 0.3332], ["O", "8f", 0.1482, 0.0028, 0.0973], ["O", "8f", 0.1511, 0.1769, 0.374], ["O", "8f", 0.211, 0.1905, 0.8161]], "relaxed_in": "r²SCAN", "starting_structure": "a calculated one from the Materials Cloud three-dimensional crystals database, as copied in the data set Massive Atomic Diversity"}, "values": {"electron_mass_mₑ": 0.36, "electron_masses_by_direction_mₑ": {"at 3° from a": 0.39, "across that direction": 0.35}, "electron_density_of_states_mass_mₑ": 0.36, "effective_density_of_conduction_states_at_300_K_per_cm3": 5.3e+18, "conduction_bottom_at": "Γ", "distance_to_the_next_conduction_band_eV": 1.96, "hole_mass_mₑ": 2.3, "hole_masses_by_direction_mₑ": {"along b": 1.7, "at 12° from c": 1.7, "at 12° from the normal to the bc plane": 8.2}, "hole_density_of_states_mass_mₑ": 4.0, "effective_density_of_valence_states_at_300_K_per_cm3": 2e+20, "valence_top_at": "near k = (0.14, 0, −0.52)", "distance_to_the_next_valence_band_eV": 0.0}, "ground_state": {"method": "r²SCAN", "program": "dft", "energy_above_hull_meV_per_atom": 0, "magnetic_order": "none"}, "run_times": {"this_property": ["r²SCAN single point with band energies, 7 runs (42 atoms, 24 k-points): from 8 s (bands at 1 k-point) to 83 s (bands at 248 k-points) on 16 vCPUs (AMD EPYC), summing to 5.3 min.", "BoltzTraP2, band interpolation and Boltzmann transport (42 atoms, 7 bands, 552 irreducible k-points): 17 s on 4 vCPUs (AMD EPYC).", "Together these used 85 vCPU-minutes."]}}